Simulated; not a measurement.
{"formula": "YbBO3", "space_group": "R-3c", "property": "effective masses", "method": {"name": "r²SCAN without spin–orbit coupling or phonons, as the bare bands' conductivity masses, averaged over each edge's carriers at 300 K", "program": "The DFT code and BoltzTraP2 26.3.1"}, "notes": ["A carrier's mass is the harmonic mean over directions.", "The distance to the next band is the least at one k-point, among the states within 0.1 eV of the edge.", "The masses are averaged over magnetic domains.", "A density-of-states mass is that of one band with both spins which would hold as many carriers.", "Spin–orbit coupling on its heavy atoms can change the masses markedly.", "The moments are held in their order, which a real crystal may have lost at 300 K. Another order, even of nearly the same energy, can halve or double a heavy mass.", "Coordinates of k are in the reciprocal axes of the conventional cell.", "The remaining notes are on the crystal's structure and ground state.", "The measured crystal that matches it was made under high pressure, and may be only metastable at normal pressure.", "A real form can lie above another if it is made at high pressure or temperature. DFT can also misrank two forms, as r²SCAN puts rutile above anatase, and hcp Co above bcc.", "r²SCAN binds trivalent Yb too weakly, by about 0.6 eV for each Yb atom beyond its usual error, and divalent YbCl₂ by 0.4, in our tests against measurement. It also puts Yb's filled 4f levels too high, which narrows the gap of a compound of divalent Yb or closes it.", "Beside the open 4f shell of trivalent Ce, Eu or Yb, the gap in r²SCAN usually opens at the 4f levels, and was 4 to 8 times too narrow in our tests on five oxides.", "r²SCAN can choose the wrong magnetic order, or give one to a crystal that really has none."], "caution": "Some of these results are doubtful; see the notes after them.", "values": {"electron_mass_mₑ": 22, "electron_masses_by_direction_mₑ": {"in the ab plane": 23, "along c": 21}, "electron_density_of_states_mass_mₑ": 16, "effective_density_of_conduction_states_at_300_K_per_cm3": 1.7e+21, "conduction_bottom_at": "Γ", "distance_to_the_next_conduction_band_of_its_spin_eV": 0.0, "distance_to_the_conduction_bottom_of_the_other_spin_eV": 4.82, "hole_mass_mₑ": 3.8, "hole_masses_by_direction_mₑ": {"in the ab plane": 3.1, "along c": 6.7}, "hole_density_of_states_mass_mₑ": 4.8, "effective_density_of_valence_states_at_300_K_per_cm3": 2.6e+20, "valence_top_at": "zone-boundary point k = (0, 0.5, 1)", "distance_to_the_next_valence_band_of_its_spin_eV": 0.08, "distance_to_the_valence_top_of_the_other_spin_eV": 0.21}, "structure": {"cell": {"a": 4.924, "c": 16.302}, "sites": [["Yb", "6b", 0, 0, 0], ["B", "6a", 0, 0, 0.25], ["O", "18e", 0.2798, 0, 0.25]], "relaxed_in": "r²SCAN", "starting_structure": "a measured one from the Crystallography Open Database"}, "ground_state": {"method": "r²SCAN", "program": "dft", "energy_above_hull_meV_per_atom": 35, "magnetic_order": "ferromagnetic", "kind_of_order_is_decided_in_this_method": false}, "notes_on_the_results": {"notes": ["HSE06 puts the valence top in the other spin, so the holes' masses may differ from these.", "The gap of these bands, 0.70 eV, is well under HSE06's, 4.53, so their edges may be other states than the real ones, or have other shapes.", "The remaining notes are on the crystal's structure and ground state.", "The crystal lies 35 meV per atom above another structure of this formula, one built by analogy with a form of ErBO₃, in space group C2/c.", "The magnetic order is undecided, since the lowest states are too close to rank with confidence.", "A distortion to a lower symmetry strains the crystal by up to 0.8% and shifts atoms by up to 0.02 Å, which is averaged out in the structure that is given."], "on_the_method": {"known_error": "We have no test on magnets or on bands as narrow as its electrons' and holes', whose masses depend strongly on the functional, and whose real carriers often hop as small polarons."}}, "run_times": {"this_property": ["r²SCAN single point with band energies, 6 runs (10 atoms, 320 k-points, spin-polarised): from 73 s (bands at 320 k-points) to 1.7 min (bands at 198 k-points) on 16 vCPUs (AMD EPYC), summing to 8.5 min.", "BoltzTraP2, band interpolation and Boltzmann transport (10 atoms, 9 bands, 597 irreducible k-points): 17 s on 4 vCPUs (AMD EPYC).", "Together these used 2.3 vCPU-hours."]}}